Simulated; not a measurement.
{"formula": "Sc11Ru4", "space_group": "Fm-3m", "property": "optical response and colour of a metal", "method": {"name": "r²SCAN", "program": "dft", "known_error": "In our tests on 21 metals, its reflectance near 633 nm missed the measured one by 4 percentage points in the median, but by 19 to 28 in copper, TiN and AuAl₂, and in an earlier test by 38 in VN."}, "notes": ["The spectrum is that of independent particles, without local fields or spin–orbit coupling. The free electrons' damping isn't calculated, but taken as 0.1 eV. The transitions between bands are smeared by 0.1 eV, and their lifetimes, which would smooth peaks and dips, are left out.", "A reflectance is a flat surface's at normal incidence, and the colour is that of its mirror reflection in daylight. They and ε are means over polarisations. The film is free-standing and has that mean ε, and the sunlight is AM1.5G. The sphere is far smaller than the wavelength, and a value for a range is a mean over photon energy.", "The lowest plasmon is taken as the first energy at which ε₁ rises through zero with an ε₂ under 2, or under 5 if that zero is sharp. The strongest peak of energy loss can lie far higher. Over 8 eV ε₁ often grazes zero, so the plasmon can be many eV wide, and another zero could have counted. Its energy hasn't been tested against measurement."], "structure": {"cell": {"a": 13.336}, "sites": [["Sc", "24e", 0.1974, 0, 0], ["Sc", "32f", 0.156, 0.156, 0.156], ["Sc", "32f", 0.3835, 0.3835, 0.3835], ["Ru", "4a", 0, 0, 0], ["Ru", "4b", 0.5, 0.5, 0.5], ["Ru", "24d", 0, 0.25, 0.25]], "relaxed_in": "r²SCAN", "starting_structure": "a calculated one from the Materials Project"}, "values": {"unscreened_plasma_energy_of_free_electrons_eV": 1.64, "lowest_plasmon_eV": 10.1, "interband_onset_eV": null, "reflectance_percent": {"450 nm": 51, "550 nm": 51, "633 nm": 49, "650 nm": 49}, "permittivity_at_633_nm": {"ε1": 10, "ε2": 20}, "interband_ε2": {"0.5 eV": 86, "0.75 eV": 40, "1 eV": 22, "1.25 eV": 19, "1.5 eV": 16, "2 eV": 21, "3 eV": 18, "5 eV": 8.1}, "colour_CIELAB": {"L*": 77, "a*": -1, "b*": -1, "C*": 1}, "sunlight_absorbed_by_an_opaque_piece_percent": 48, "daylight_through_a_10_nm_film_percent": 20, "absorption_of_a_small_sphere_in_water_um2_per_um3": {"400 to 700 nm": 11, "700 to 1350 nm": 5.9}, "mean_interband_ε2_from_800_to_2500_nm": 31}, "ground_state": {"method": "r²SCAN", "program": "dft", "energy_above_hull_meV_per_atom": 0, "magnetic_order": "none"}, "notes_on_the_results": {"notes": ["The mean ε₁ first rises through zero at 1.02 eV, but with an ε₂ of 22 that is too damped to count as a plasmon. The lowest zero that is sharp, or has little loss, is the plasmon at 10.10 eV.", "Up to 8 eV, the mean ε₂ of the transitions between bands has a local peak of 22 at 2.2 eV. It is already over 1 at 0.3 eV, the lowest energy that is looked at, so no onset is given. A clear window, in which it stays under 1 just above the plasmon, is looked for only where the plasmon lies under 5 eV.", "The absorption of a small sphere of it in water has no strong, clear peak between 0.5 and 5 eV, but rises to 66 μm² per μm³ by 5 eV. The sphere's plasmon needs ε₁ near −3.5 and a small ε₂."]}, "run_times": {"this_property": ["r²SCAN single point with independent-particle optics (30 atoms, 5×5×5 k-mesh, 320 empty bands): 51 min on 16 vCPUs (Intel Xeon)."]}}